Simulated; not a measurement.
{"formula": "Ba3CaPu2O9", "space_group": "P321", "property": "magnetic ordering temperature, exchange couplings and magnons", "method": {"name": "r²SCAN+U (U = 1 eV on Pu) fit to collinear orders' energies, with a classical Monte Carlo", "program": "The DFT code and UppASD 6.0.2", "known_error": "Our tests had too few crystals with such spins to give its error."}, "notes": ["These values belong to the calculated collinear order, which may well not be the real one, and another order would have others.", "The couplings are from the energies of collinear orders, with the relaxed crystal held. 12 runs were made, in cells of up to 60 atoms. The k-meshes have 12 to 36 points.", "The Curie–Weiss temperature is much rougher than an ordering temperature, and can have the wrong sign where couplings compete.", "With the same couplings, quantum spins S would have mean-field and Curie–Weiss temperatures (S + 1)/S times as large as these classical ones.", "With a U the couplings and magnons may still be too strong. Classical spins order too low, which can hide that in the temperature.", "The remaining notes are on the crystal's structure and ground state.", "An order of f orbitals can distort a crystal far more here than it really does.", "r²SCAN+U can choose the wrong magnetic order, or give one to a crystal that really has none."], "caution": "Some of these results are doubtful; see the notes after them.", "values": {"neel_temperature_K": null}, "structure": {"cell": {"a": 6.145, "c": 7.529}, "sites": [["Ba", "1a", 0, 0, 0], ["Ba", "2d", "1/3", "2/3", 0.3498], ["Ca", "1b", 0, 0, 0.5], ["Pu", "2d", "1/3", "2/3", 0.8354], ["O", "3e", 0.4452, 0, 0], ["O", "6g", 0.131, 0.7809, 0.6771]], "relaxed_in": "r²SCAN+U (U = 1 eV on Pu)", "starting_structure": "a calculated one from the Alexandria database"}, "ground_state": {"method": "r²SCAN+U", "program": "dft", "energy_above_hull_meV_per_atom": 0, "magnetic_order": "antiferromagnetic"}, "notes_on_the_results": {"notes": ["Because of the f moments of Pu, none of the figures below is given as a value.", "They are fitted to E = −Σ J e·e over pairs of unit vectors, so a positive J favours parallel spins. There are 6 couplings, out to 8.7 Å, which take in those of longer bonds. Of the couplings, 2 are too small to tell from none, and taken as none. The fit misses the energies by 0.02 meV per spin, where those energies span 19 meV per spin. The spins are Pu 3.0 μB, by the orders' net moments. Spin–orbit coupling is left out, and the functional describes the f moments of Pu badly, so what follows may be far from the truth.", "The chief couplings in meV, each with the first atom's number of such neighbours and how their spins lie: Pu–Pu −6.35 (3 at 4.33 Å, opposed), +0.14 (6 at 6.14 Å, parallel), +0.03 (3 at 6.17 Å, parallel), −0.07 (3 at 8.71 Å, parallel).", "All of one atom's couplings add up to: Pu +19.8 meV. In such a sum each counts as positive where it favours this order. In the model, parallel spins lie 19 meV per spin above this order, with the structure held.", "Cooled in UppASD, the model ends in another collinear order, 0.13 meV per spin below this order. That gain is 1.3% of the cooled state's energy. In that state the Pu–Pu pairs at 6.17 Å that are parallel in this order have a mean cosine of −1.00, and the Pu–Pu pairs at 8.71 Å that are parallel in this order have a mean cosine of −1.00.", "In a classical Monte Carlo (UppASD) the cooled state orders at 35 K, against 77 K in mean field. That state isn't the collinear order that was calculated. The Curie–Weiss temperature is −71 K for these classical spins.", "The remaining notes are on the crystal's structure and ground state.", "The crystal's relaxation began in space group P-3m1 with 15 atoms in the primitive cell, and didn't keep that symmetry.", "The ground state's moments on plutonium are the spins alone, without the orbital moments that spin–orbit coupling brings. The real moments on plutonium, and their order, may be quite different, or they may vanish."]}, "run_times": {"this_property": ["r²SCAN+U single point, 12 runs (spin-polarised): from 26 s (30 atoms, 36 k-points) to 18 min (60 atoms, 12 k-points) on 16 vCPUs (Intel Xeon), summing to 54 min.", "UppASD, classical Heisenberg Monte Carlo temperature scan with the model's ground state (4 spins and 30 couplings per cell, supercells of some thousands of spins): 35 s on 16 vCPUs (Intel Xeon).", "Together these used 15 vCPU-hours."]}}